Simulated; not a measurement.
{"conductor": "Mo (bcc)", "grain_boundary": "asymmetric 52.2° boundary (3 -4 0)/(2 -11 10) (Σ75)", "guest": "C", "series": ["C at the asymmetric 52.2° boundary (3 -4 0)/(2 -11 10) (Σ75) of Mo (bcc)", "2.69 guests per nm² at the asymmetric 52.2° boundary (3 -4 0)/(2 -11 10) (Σ75) of Mo (bcc)"], "method_of_the_energies": "Plane-wave PAW DFT in our DFT code, at 0 K, without vibrations or spin–orbit coupling. The periodic cell has 302 atoms, and two boundaries about 16 Å apart, which an inversion makes alike. r²SCAN relaxed its atoms (to 0.015 eV/Å, on a coarser mesh, and without the program's test for saddles) and its third vector. The energies are single points on a mesh of 14 k-points in the whole zone, in a single layer along the normal, with a Gaussian smearing of 0.15 eV extrapolated to none, and with the search for lower electronic states on. Those in PBEsol and RPBE are on r²SCAN's structures, scaled evenly to each method's own bulk volume. The plane waves fade out smoothly around 540 eV in r²SCAN, 510 eV in PBEsol and 510 eV in RPBE. The segregation energy is the mean cost of moving a guest to the boundary from the perfect crystal, so a negative one favours the boundary. In the perfect crystal the guest has the lowest of 2 forms that r²SCAN relaxed, in holes that a learned potential proposed or in an atom's place. That cell is fixed, and has 144 sites and 64 k-points. Any of the host's atoms that are gained or lost count at the bulk's energy. The clean boundary has the same cutoffs and k-points.", "method_of_the_resistance": "Landauer transmission at zero bias between two semi-infinite perfect crystals, from plane-wave PAW DFT in our DFT code, in r²SCAN, PBEsol and LAK (the meta-GGA of Lebeda, Aschebrock and Kümmel), all on one structure. The junction's potential comes from a slab of 440 atoms, with about 15 Å or more of each crystal, k-points that span 38 Å or more, a Gaussian smearing of 0.1 eV and no search for lower electronic states. Each crystal's potential comes from a bulk run of its own. The plane waves fade out smoothly around 540 eV in r²SCAN, 510 eV in PBEsol and 570 eV in LAK. The conductance per area, G, is averaged over the electrons' energies at 300 K, with the atoms at rest, and is summed over 32 inequivalent k-points in r²SCAN, on a fixed mesh of 10×6. With G₁ and G₂ the perfect crystals' ballistic conductances, the specific resistance is 1/G − (1/G₁ + 1/G₂)/2, a formula that takes the arriving electrons' directions to be randomised. 1 fΩ m² is 10⁻¹⁵ Ω m². The junction is one boundary of the periodic cell, cut midway to the next on each side, and not relaxed again. The program's second, refined self-consistent run was left out.", "structure_found_by": "The clean boundary is the lowest that r²SCAN relaxed after a search on learned potentials. Each of its repeats was given 4 guests. 2 independent searches, and one more from their best, made 5,469 trials on the learned NEP89 and PET-MAD-XS, many with annealing, that varied the guests' places and the host's atoms. The learned PET-MAD ranked the best, and another learned potential annealed the lowest again. r²SCAN relaxed 10 candidates, and this is the lowest that ended soundly, as the relaxation's mesh ranked them. No larger repeat was tried, and the search kept the boundary to a layer about 10 Å thick. The host could rebuild, so the added resistance includes any change of the host's own form, and the segregation energy any gain that the clean boundary's search had missed.", "tests": "For three lone O and C atoms at such boundaries in Ru and Cu, finer meshes at the boundary changed the segregation energy by at most 0.025 eV (2.5%). A finer sum over k-points, with 15 Å of each crystal in place of 11, changed the added resistance by at most 3% of itself. Thicker grains weren't tested with a guest. Without one, grains about 1.7 times as thick changed the resistance by 7% in MoSi2, by 4% in Cu and by under 2% in seven other conductors. On 15 ordered grain boundaries in 11 conductors, 25 Å of each crystal in the slab changed the resistance by at most 0.5%. As a second code, SIESTA with TBtrans repeated 21 of our smaller general boundaries and faults in PBEsol, on the same structures and by the same formula. Of those, 9 had guests, and all were drawn at random. Our DFT code's whole resistance differed from SIESTA's by a median 0.9%, and by at most 19%.", "lab_check": "We found no usable measurement of what a known amount of an impurity adds to a boundary's resistance. On elemental metals' clean boundaries this method missed its lab check, as in earlier studies, since real polycrystals resisted up to several times as much. These energies haven't been compared with measurements.", "geometry": {"chosen": "At random, from the boundaries with unlike planes on the two sides that fit a small periodic cell, are turned by over 15° and lie over 10° from a symmetric one, leaving out those near Σ3 to Σ11. It stands for a general boundary, but isn't a draw from a real film's.", "lower grain": {"plane": "(3 -4 0)", "along_x": "[0 0 -1]"}, "upper grain": {"plane": "(2 -11 10)", "along_x": "[-1 -2 -2]"}, "disorientation_deg": 52.2, "that_smallest_equivalent_rotation's_axis_from_the_boundary's_normal_deg": 90, "sigma": 75, "largest_strain_of_either_grain_in_the_plane_percent": 0.0, "r²SCAN_lattice_constants_A": [3.151, 3.151, 3.151]}, "guests_per_nm2": 2.69, "segregation_energy_eV": {"r²SCAN": -2.17, "PBEsol": -2.18, "RPBE": -1.95}, "resistance": {"r²SCAN": {"specific_resistance_fOhm_m2": 1.02, "conductance_per_fOhm_m2": 0.5355, "perfect_crystal's_ballistic_conductance_per_fOhm_m2": {"lower grain": 1.19, "upper grain": 1.17}, "percent_of_channels_reflected": {"lower grain": 54.9, "upper grain": 54.2}, "percent_that_must_reflect_for_want_of_a_channel_at_the_same_wavevector_of_this_cell": {"lower grain": 6.0, "upper grain": 4.0}, "change_in_the_resistance_on_every_other_k_point_percent": 0.1}, "PBEsol": {"specific_resistance_fOhm_m2": 0.971, "conductance_per_fOhm_m2": 0.5577, "perfect_crystal's_ballistic_conductance_per_fOhm_m2": {"lower grain": 1.22, "upper grain": 1.21}, "percent_of_channels_reflected": {"lower grain": 54.5, "upper grain": 53.8}, "percent_that_must_reflect_for_want_of_a_channel_at_the_same_wavevector_of_this_cell": {"lower grain": 5.0, "upper grain": 4.0}, "change_in_the_resistance_on_every_other_k_point_percent": 0.4}, "LAK": {"specific_resistance_fOhm_m2": 1.08, "conductance_per_fOhm_m2": 0.5096, "perfect_crystal's_ballistic_conductance_per_fOhm_m2": {"lower grain": 1.15, "upper grain": 1.13}, "percent_of_channels_reflected": {"lower grain": 55.5, "upper grain": 54.8}, "percent_that_must_reflect_for_want_of_a_channel_at_the_same_wavevector_of_this_cell": {"lower grain": 6.0, "upper grain": 4.0}, "change_in_the_resistance_on_every_other_k_point_percent": -0.3}}, "its_range_across_methods_as_percent_of_their_mean": 10.9, "resistivity_that_one_such_boundary_across_a_line_every_10_nm_would_add_uOhm_cm": {"r²SCAN": 10.2, "PBEsol": 9.71, "LAK": 10.8}, "the_clean_boundary": {"r²SCAN_energy_J_m2": 2.03, "specific_resistance_fOhm_m2": {"r²SCAN": 0.945, "PBEsol": 0.906, "LAK": 0.999}}, "added_resistance": {"fOhm_m2": {"r²SCAN": 0.074, "PBEsol": 0.064, "LAK": 0.084}, "as_percent_of_the_clean": {"r²SCAN": 7.8, "PBEsol": 7.1, "LAK": 8.4}, "agreement": "Every method has the resistance rise.", "fOhm_m2_on_every_other_k_point": {"r²SCAN": 0.078, "PBEsol": 0.069, "LAK": 0.083}}, "the_boundary": {"about": "In r²SCAN, against the perfect crystal with as many atoms. An atom is disturbed if its dozen or so nearest neighbours lie, as a root mean square, over 0.27 Å from their places on either side. Those counts, the distances and the holes are of the host's atoms alone. A guest's neighbours reach to 1.25 times its shortest bond to another element, allowing for the atoms' sizes.", "guests": [{"height_over_the_boundary's_plane_A": 0.7, "neighbours_A": [["Mo", 2.14], ["Mo", 2.22], ["Mo", 2.25], ["Mo", 2.25], ["Mo", 2.34], ["Mo", 2.37], ["Mo", 2.38]], "Voronoi_volume_A3": 10.8, "Bader_charge_e": -1.51}, {"height_over_the_boundary's_plane_A": 0.8, "neighbours_A": [["Mo", 2.13], ["Mo", 2.2], ["Mo", 2.23], ["Mo", 2.24], ["Mo", 2.31], ["Mo", 2.35], ["Mo", 2.56]], "Voronoi_volume_A3": 11.2, "Bader_charge_e": -1.48}, {"height_over_the_boundary's_plane_A": -0.7, "neighbours_A": [["Mo", 2.1], ["Mo", 2.11], ["Mo", 2.29], ["Mo", 2.31], ["Mo", 2.32], ["Mo", 2.32], ["Mo", 2.47]], "Voronoi_volume_A3": 10.9, "Bader_charge_e": -1.46}, {"height_over_the_boundary's_plane_A": -0.4, "neighbours_A": [["Mo", 2.12], ["Mo", 2.13], ["Mo", 2.14], ["Mo", 2.15], ["Mo", 2.23], ["Mo", 2.23]], "Voronoi_volume_A3": 10.4, "Bader_charge_e": -1.54}], "the_guest_in_the_bulk": {"sort": "an added atom", "neighbours_A": [["Mo", 1.95], ["Mo", 1.95], ["Mo", 2.18], ["Mo", 2.18], ["Mo", 2.18], ["Mo", 2.18]], "Voronoi_volume_A3": 9.2, "Bader_charge_e": -1.56}, "with_the_guests": {"repeat's_area_A2": 148.9, "excess_volume_A3_per_A2": 0.28, "disturbed_atoms_per_nm2": 31.6, "thickness_of_their_layer_A": 5.1, "change_in_pairs_within_3.8_A_per_nm2": {"Mo–Mo": -10.1}, "shortest_distances_A": {"Mo–Mo": {"here": 2.42, "in_the_bulk": 2.73}}, "roomiest_hole's_distance_to_its_atoms_A": {"here": 2.23, "in_the_bulk": 1.76}}, "clean": {"repeat's_area_A2": 148.9, "excess_volume_A3_per_A2": 0.23, "disturbed_atoms_per_nm2": 31.6, "thickness_of_their_layer_A": 5.2, "change_in_pairs_within_3.8_A_per_nm2": {"Mo–Mo": -7.4}, "shortest_distances_A": {"Mo–Mo": {"here": 2.39, "in_the_bulk": 2.73}}, "roomiest_hole's_distance_to_its_atoms_A": {"here": 2.23, "in_the_bulk": 1.76}}}, "structure": {"repeat_in_the_plane_A": [[9.4523, 0.0, 0.0], [-3.1508, 15.7539, 0.0]], "lower_crystal": {"fills_the_heights_below_A": -0.158, "vectors_A": [[-3.1508, 0.0, 0.0], [0.0, -15.7539, 0.0], [1.5754, -2.2055, 0.3151]], "atoms_A": [["Mo", 4.726, 7.877, 0.0]]}, "atoms_between_A": [["Mo", 4.726, 7.881, -0.002], ["Mo", -1.575, 7.877, 0.0], ["Mo", 1.575, 7.873, 0.002], ["Mo", 3.173, 5.675, 0.313], ["Mo", 6.32, 5.672, 0.317], ["Mo", 0.021, 5.671, 0.317], ["Mo", 4.756, 3.466, 0.628], ["Mo", 1.605, 3.464, 0.63], ["Mo", 7.905, 3.461, 0.633], ["Mo", 0.01, 1.253, 0.939], ["Mo", 3.165, 1.249, 0.94], ["Mo", 6.314, 1.257, 0.946], ["Mo", -1.595, 14.807, 1.265], ["Mo", 4.708, 14.811, 1.267], ["Mo", 1.56, 14.81, 1.267], ["Mo", -0.036, 12.617, 1.571], ["Mo", 6.267, 12.623, 1.579], ["Mo", 3.116, 12.614, 1.583], ["Mo", -1.616, 10.405, 1.878], ["Mo", 1.542, 10.395, 1.886], ["Mo", 4.691, 10.414, 1.888], ["Mo", 0.0, 8.18, 2.192], ["Mo", 6.287, 8.18, 2.205], ["Mo", 3.15, 8.176, 2.216], ["Mo", 7.906, 5.984, 2.527], ["Mo", 1.605, 5.978, 2.533], ["Mo", 4.753, 5.987, 2.539], ["Mo", 0.045, 3.793, 2.825], ["Mo", 3.198, 3.806, 2.826], ["Mo", 6.345, 3.813, 2.831], ["Mo", 1.615, 1.566, 3.116], ["Mo", 4.762, 1.563, 3.126], ["Mo", 7.903, 1.553, 3.147], ["Mo", -0.026, 15.1, 3.496], ["Mo", 6.272, 15.122, 3.505], ["Mo", 3.128, 15.106, 3.508], ["Mo", 1.501, 12.937, 3.776], ["Mo", -1.642, 12.951, 3.786], ["Mo", 4.668, 12.982, 3.803], ["Mo", -0.073, 10.739, 4.04], ["Mo", 6.221, 10.746, 4.053], ["Mo", 3.086, 10.703, 4.053], ["Mo", -1.615, 8.476, 4.345], ["Mo", 1.602, 8.45, 4.388], ["Mo", 4.705, 8.485, 4.409], ["Mo", 0.072, 6.25, 4.778], ["Mo", 6.369, 6.283, 4.811], ["Mo", 3.217, 6.296, 4.826], ["Mo", 1.677, 4.128, 5.039], ["Mo", 7.984, 4.134, 5.044], ["Mo", 4.838, 4.152, 5.058], ["Mo", 3.25, 1.913, 5.206], ["Mo", 0.11, 1.879, 5.206], ["Mo", 6.374, 1.916, 5.217], ["Mo", -1.583, 15.402, 5.778], ["Mo", 1.495, 15.382, 5.804], ["Mo", 2.95, 13.099, 5.995], ["Mo", 4.494, 15.395, 6.031], ["Mo", 6.159, 13.338, 6.096], ["Mo", -0.188, 13.168, 6.112], ["Mo", 4.578, 11.079, 6.183], ["Mo", 1.4, 10.987, 6.188], ["Mo", -1.758, 11.081, 6.207], ["Mo", -0.1, 8.774, 6.312], ["Mo", 6.252, 8.787, 6.471], ["Mo", 3.174, 8.821, 6.637], ["C", 3.244, 0.55, 7.088], ["Mo", 8.04, 6.58, 7.254], ["Mo", 8.166, 1.987, 7.255], ["Mo", 1.78, 6.407, 7.26], ["Mo", 4.917, 6.662, 7.271], ["Mo", 3.435, 4.299, 7.271], ["Mo", 0.211, 4.253, 7.28], ["Mo", 6.57, 4.341, 7.282], ["Mo", 1.83, 2.084, 7.308], ["Mo", 4.972, 2.082, 7.333], ["C", 2.968, 14.762, 7.355], ["Mo", 1.118, 8.935, 8.401], ["Mo", -1.584, 9.515, 8.429], ["Mo", 2.68, 11.179, 8.439], ["Mo", 4.269, 13.33, 8.469], ["Mo", 5.235, 10.287, 8.475], ["C", 6.654, 7.62, 8.504], ["Mo", -0.023, 11.762, 8.519], ["Mo", 6.84, 12.444, 8.522], ["C", 2.973, 7.706, 8.572], ["Mo", -1.132, 14.786, 8.601], ["Mo", 1.451, 13.944, 8.625], ["Mo", 5.786, 15.476, 8.799], ["Mo", 6.26, 0.378, 8.978], ["Mo", 3.47, 1.143, 9.284], ["Mo", 0.69, 2.003, 9.494], ["Mo", 7.564, 2.813, 9.505], ["Mo", 2.286, 4.125, 9.604], ["Mo", 4.961, 3.429, 9.611], ["Mo", 6.505, 5.72, 9.702], ["Mo", -0.311, 4.981, 9.711], ["Mo", 3.897, 6.275, 9.843], ["Mo", 1.363, 7.008, 10.13], ["Mo", -1.168, 7.774, 10.222], ["Mo", 5.689, 8.517, 10.297], ["Mo", 3.123, 9.203, 10.325], ["Mo", 0.452, 10.074, 10.592], ["Mo", -2.169, 10.789, 10.662], ["Mo", 4.654, 11.518, 10.704], ["Mo", 2.047, 12.272, 10.771], ["Mo", -0.617, 13.0, 10.844], ["Mo", 6.218, 13.733, 10.896], ["Mo", 3.58, 14.458, 11.002], ["Mo", 0.929, 15.162, 11.132], ["Mo", 1.423, 0.136, 11.291], ["Mo", 8.201, 0.864, 11.403], ["Mo", 5.579, 1.61, 11.523], ["Mo", 2.931, 2.34, 11.667], ["Mo", 0.289, 3.104, 11.786], ["Mo", 7.122, 3.827, 11.851], ["Mo", 4.508, 4.551, 11.937], ["Mo", 1.89, 5.279, 12.058], ["Mo", -0.741, 6.018, 12.174], ["Mo", 6.107, 6.747, 12.241], ["Mo", 3.519, 7.492, 12.359], ["Mo", 0.916, 8.235, 12.492], ["Mo", -1.718, 8.978, 12.599], ["Mo", 5.115, 9.717, 12.686], ["Mo", 2.53, 10.454, 12.787], ["Mo", -0.097, 11.207, 12.9], ["Mo", 6.719, 11.952, 12.986], ["Mo", 4.099, 12.674, 13.063], ["Mo", 1.466, 13.402, 13.169], ["Mo", -1.175, 14.138, 13.27], ["Mo", 5.628, 14.861, 13.374], ["Mo", 2.988, 15.591, 13.494], ["Mo", 3.509, 0.563, 13.615], ["Mo", 0.859, 1.294, 13.728], ["Mo", 7.676, 2.03, 13.837], ["Mo", 5.052, 2.767, 13.94], ["Mo", 2.43, 3.499, 14.051], ["Mo", -0.203, 4.239, 14.159], ["Mo", 6.625, 4.976, 14.26], ["Mo", 4.017, 5.709, 14.356], ["Mo", 1.408, 6.448, 14.464], ["Mo", -1.213, 7.187, 14.567], ["Mo", 5.62, 7.926, 14.676], ["Mo", 3.016, 8.663, 14.778], ["Mo", 0.395, 9.404, 14.887], ["Mo", 7.225, 10.146, 14.985], ["Mo", 4.607, 10.884, 15.083], ["Mo", 1.989, 11.618, 15.187], ["Mo", -0.642, 12.355, 15.292], ["Mo", 6.177, 13.089, 15.397], ["Mo", 3.543, 13.82, 15.503], ["Mo", 0.909, 14.547, 15.61], ["Mo", -1.731, 15.279, 15.72]], "upper_crystal": {"fills_the_heights_above_A": 15.773, "vectors_A": [[-9.4523, 0.0, 0.0], [3.1508, -15.7539, 0.0], [-2.6256, 0.7352, 0.105]], "atoms_A": [["Mo", 1.419, -0.475, 15.72]]}}, "run_times": ["search for the boundary's low forms, on the learned potentials NEP89, PET-MAD-XS and PET-MAD, 3 runs: 4,696 to 4,729 s each on 32 vCPUs (Intel Xeon).", "anneals by molecular dynamics, and relaxations with a learned potential, and not DFT (302 atoms): 503 s on one shared H100.", "r²SCAN relaxation of a form of the boundary, in our DFT code, 10 runs (302 atoms): 22 to 31 s each on one H200.", "r²SCAN single points of the grains' perfect crystals, in our DFT code, 2 runs (1 atoms): 7 to 11 s each on one H200.", "r²SCAN relaxation of the clean boundary, in our DFT code (294 atoms): 13 s on one H200.", "relaxations of the guest in the perfect crystal's holes, on the learned potential PET-MAD (145 atoms): 44 s on 32 vCPUs (AMD EPYC).", "r²SCAN relaxation of the guest in the perfect crystal, in our DFT code, 2 runs (144 to 145 atoms): 14 to 24 s each on one H200.", "r²SCAN single point of the perfect supercell, in our DFT code, 2 runs (144 atoms): 8 to 79 s each on one H200.", "r²SCAN single point of the guest in the perfect crystal, in our DFT code (145 atoms): 89 s on one H200.", "PBEsol relaxation of the bulk, in our DFT code (1 atoms): 7 s on 16 vCPUs (AMD EPYC).", "PBEsol single point of the guest in the perfect crystal, in our DFT code (145 atoms): 55 s on one H200.", "PBEsol single point of the perfect supercell, in our DFT code (144 atoms): 38 s on one H200.", "RPBE relaxation of the bulk, in our DFT code (1 atoms): 9 s on 16 vCPUs (AMD EPYC).", "RPBE single point of the guest in the perfect crystal, in our DFT code (145 atoms): 60 s on one H100.", "RPBE single point of the perfect supercell, in our DFT code (144 atoms): 38 s on one H200.", "r²SCAN single point of the bicrystal with its guests, in our DFT code (302 atoms): 168 s on one H200.", "PBEsol single point of the bicrystal with its guests, in our DFT code (302 atoms): 113 s on one H200.", "PBEsol single points of the grains' perfect crystals, in our DFT code (1 atoms): 12 s on one H200.", "RPBE single point of the bicrystal with its guests, in our DFT code (302 atoms): 100 s on one H200.", "RPBE single points of the grains' perfect crystals, in our DFT code (1 atoms): 12 s on one H200.", "r²SCAN single point of the bicrystal, in our DFT code (294 atoms): 154 s on one H200.", "PBEsol single point of the bicrystal, in our DFT code (294 atoms): 83 s on one H200.", "RPBE single point of the bicrystal, in our DFT code (294 atoms): 97 s on one H100.", "r²SCAN transmission in our DFT code, 2 runs (436 to 440 atoms): 521 to 523 s each on one H200.", "PBEsol transmission in our DFT code, 2 runs (436 to 440 atoms): 451 to 455 s each on one H200.", "LAK transmission in our DFT code, 2 runs (436 to 440 atoms): 591 to 992 s each on one H200.", "r²SCAN relaxation of the boundary with its guests taken out again, in our DFT code (294 atoms): 23 s on one H200."]}